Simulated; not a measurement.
{"formula": "KCuTeS3", "space_group": "Cmcm", "property": "refractive index and optical absorption", "method": {"name": "r²SCAN by independent particles, moved to HSE06's gap, without excitons, local fields, phonons or spin–orbit coupling", "program": "dft", "known_error": "In our tests on 54 crystals with direct gaps over 1.2 eV, it missed the refractive index measured below the gap by 3% on average, while Abbe numbers were about a quarter too high, and absorption near the edge was often only half the measured."}, "notes": ["The onsets share the error of HSE06's gap. In our tests on 80 compounds of Cu or Ag, HSE06 missed the measured gap by 0.35 eV on average, and was usually too narrow.", "Coordinates of k are in the reciprocal axes of the conventional cell.", "The remaining notes are on the crystal's structure and ground state.", "The ground state's two gaps alone don't show whether spin–orbit coupling has inverted the bands.", "r²SCAN puts Cu's and Ag's filled d levels too high, so such a compound's gap is typically 0.6 to 1.1 eV too narrow, and can close."], "caution": "Some of these results are doubtful; see the notes after them.", "values": {"refractive_index_at_long_wavelengths": 3.82, "electronic_permittivity": 15.6, "refractive_index_at_589_nm": 3.23, "refractive_index_at_589_nm_by_polarisation": {"along a": 4.09, "along b": 3.22, "along c": 2.36}, "birefringence_at_long_wavelengths": 2.431, "birefringence_at_589_nm": 1.733, "abbe_number": null, "onset_of_direct_absorption_at_1_per_μm_eV": 0.73, "onset_above_band_gap_eV": 0.34, "onset_of_direct_absorption_at_10_per_μm_eV": 0.91, "direct_absorption_at_589_nm_per_μm": 13, "efficiency_of_an_ideal_solar_cell_0.5_μm_thick_by_direct_absorption_percent": 7.9}, "structure": {"cell": {"a": 3.874, "b": 13.873, "c": 10.263}, "sites": [["K", "4c", 0, 0.2613, 0.25], ["Cu", "4c", 0, 0.5431, 0.25], ["Te", "4a", 0, 0, 0], ["S", "4c", 0, 0.944, 0.25], ["S", "8f", 0, 0.3726, 0.5541]], "relaxed_in": "r²SCAN", "starting_structure": "a calculated one from the Alexandria database"}, "ground_state": {"method": "r²SCAN", "program": "dft", "energy_above_hull_meV_per_atom": 88, "magnetic_order": "none"}, "notes_on_the_results": {"notes": ["Every transition is moved up by 0.37 eV, which makes the least direct gap 0.53 eV, as in HSE06. The band gap in HSE06 is 0.39 eV, and without phonons nothing is absorbed between the two.", "The transition across r²SCAN's least direct gap, at the zone-boundary point k = (0, 1, 0), is forbidden or nearly so: its Kane energy 2|p|²/m is under 0.01 eV. The first transition at that point whose mean Kane energy is 1 eV or more lies 1.13 eV higher.", "Some polarisation reaches 1 per μm at 0.71 eV, and at 1.54 eV all of them do, a spread of 0.83 eV. By axis, it is first reached at 0.75 eV along a, 1.54 eV along b and 0.71 eV along c.", "Up to 8 eV, the mean ε₂, smoothed by 0.1 eV, has peaks of 17 at 1.0 eV, 9.2 at 2.6 eV, 13 at 3.2 eV and 10 at 4.9 eV.", "Light of 589 nm lies above the direct gap, so the index there is the real part of a complex one, which we haven't tested and which can change fast with the wavelength. The mean index rises by 0.4493 from 656 to 486 nm, for an Abbe number of 5.0, which doesn't count, since the crystal absorbs at or near those wavelengths.", "The mean indices, the absorption, its onsets and the efficiency are from n and k averaged over the three principal polarisations, whose permittivities are the eigenvalues of the complex tensor. The electronic permittivity is the mean of those eigenvalues in the static limit, and so needn't be the mean index squared. At 589 nm the three polarisations have indices of 2.36, 3.22 and 4.09, and coefficients 4πk/λ of 29, 5.3 and 3.3 per μm. Where the polarisations differ much, a real film or powder can be far from their mean, depending on its grains' size and orientation.", "Sunlight (AM1.5G) offers 67.1 mA/cm² above the band gap of 0.39 eV, of which a film 500 nm thick on a mirror, with no reflection at its front, absorbs 59.4 by direct transitions. With only the radiative loss of a perfect absorber with that gap, a film's efficiency would be 7.9%. That is as uncertain as the absorption near the edge.", "The shift exceeds the gap that it corrects, so the strength of the absorption near the edge is uncertain. If p, d or f levels of Te form a band edge, spin–orbit coupling mixes them, which can brighten a weak or forbidden transition, though not one that parity forbids, and can shrink the spread between polarisations.", "Spin–orbit coupling, which is left out, narrows the least direct gap by 0.05 eV, and may move the onsets by as much."]}, "run_times": {"this_property": ["HSE06 single point with band energies, 2 runs (12 atoms, 81 k-points): 24 s (bands at 6 k-points) and 95 s (bands at 13 k-points) on 16 vCPUs.", "HSE06 single point (12 atoms, 81 k-points): 33 s on 16 vCPUs (Intel Xeon).", "r²SCAN single point with independent-particle optics (12 atoms, 288 k-points, 144-point k-mesh for the optics, 114 bands, k·p interpolation between the k-points): 2.2 min on 4 vCPUs (Intel Xeon).", "r²SCAN single point with independent-particle optics (12 atoms, 288 k-points, 1 k-point for the optics, 16 empty bands): 80 s on 4 vCPUs (Intel Xeon).", "Together these used 55 vCPU-minutes."]}}